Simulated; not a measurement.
{"formula": "PdSe6Cl2", "space_group": "P2_1/c", "property": "refractive index and optical absorption", "method": {"name": "r²SCAN+rVV10 by independent particles, moved to HSE06's gap, without excitons, local fields, phonons or spin–orbit coupling", "program": "dft", "known_error": "In our tests on 54 crystals with direct gaps over 1.2 eV, it missed the refractive index measured below the gap by 3% on average, while Abbe numbers were about a quarter too high, and absorption near the edge was often only half the measured."}, "notes": ["Local fields would lower the index and the absorption most for light polarised perpendicular to its chains.", "The onsets share the error of HSE06's gap. We have no test on such crystals, and in our tests on nine compounds of Pd, Pt or Ir without moments, none an oxide, fluoride or chloride, HSE06 missed the measured gap by 0.3 eV on average, either way.", "Coordinates of k are in the reciprocal axes of the conventional cell.", "The remaining notes are on the crystal's structure and ground state.", "In our tests on compounds of Rh, Ir, Pd, Pt or Au with oxygen or a halogen, the gap in r²SCAN+rVV10 was typically 30 to 50% narrower than HSE06's, which may itself be too wide."], "caution": "Some of these results are doubtful; see the notes after them.", "values": {"refractive_index_at_long_wavelengths": 2.68, "electronic_permittivity": 7.2, "refractive_index_at_589_nm": 3.12, "refractive_index_at_589_nm_by_polarisation": {"at 8° from a": 2.6, "nearly perpendicular to the ab plane": 3.11, "along b": 3.56}, "birefringence_at_long_wavelengths": 0.68, "birefringence_at_589_nm": 0.962, "abbe_number": null, "onset_of_direct_absorption_at_1_per_μm_eV": 2.08, "onset_above_band_gap_eV": 0.15, "onset_of_direct_absorption_at_10_per_μm_eV": 2.58, "direct_absorption_at_589_nm_per_μm": 1.2, "efficiency_of_an_ideal_solar_cell_0.5_μm_thick_by_direct_absorption_percent": 19.6}, "structure": {"cell": {"a": 4.291, "b": 8.493, "c": 12.96, "beta": 99.42}, "sites": [["Pd", "2a", 0, 0, 0], ["Se", "4e", 0.0243, 0.1346, 0.3581], ["Se", "4e", 0.1828, 0.7308, 0.9929], ["Se", "4e", 0.1805, 0.12, 0.6487], ["Cl", "4e", 0.3788, 0.0302, 0.1478]], "relaxed_in": "r²SCAN+rVV10", "starting_structure": "a calculated one from the Materials Project"}, "ground_state": {"method": "r²SCAN+rVV10", "program": "dft", "energy_above_hull_meV_per_atom": 7, "magnetic_order": "none"}, "notes_on_the_results": {"notes": ["Every transition is moved up by 0.69 eV, which makes the least direct gap 1.94 eV, as in HSE06. That is also its band gap, to within 0.02 eV.", "The transition across r²SCAN+rVV10's least direct gap, at the zone-boundary point k = (0.5, 0, 0), is forbidden or nearly so: its Kane energy 2|p|²/m is under 0.01 eV. The first transition at that point whose mean Kane energy is 1 eV or more lies 1.66 eV higher.", "Some polarisation reaches 1 per μm at 2.02 eV, and at 2.29 eV all of them do, a spread of 0.27 eV. The first polarisation lies perpendicular to the bc plane and the last along c, 87° apart.", "Up to 9 eV, the mean ε₂, smoothed by 0.1 eV, has peaks of 9.1 at 3.7 eV and 9.7 at 4.3 eV.", "Light of 589 nm lies above the direct gap, so the index there is the real part of a complex one, which we haven't tested and which can change fast with the wavelength. The mean index rises by 0.3287 from 656 to 486 nm, for an Abbe number of 6.4, which doesn't count, since the crystal absorbs at or near those wavelengths.", "Sunlight (AM1.5G) offers 16.4 mA/cm² above the band gap of 1.92 eV, of which a film 500 nm thick on a mirror, with no reflection at its front, absorbs 13.2. With only the radiative loss of a perfect absorber with that gap, a film's efficiency would be 19.6%."]}, "run_times": {"this_property": ["HSE06 single point with band energies (18 atoms, 42 k-points, bands at 8 k-points): 55 s on 32 vCPUs (Intel Xeon).", "r²SCAN+rVV10 single point with independent-particle optics (18 atoms, 42 k-points, 223 bands, k·p interpolation between the k-points): 27 s on 16 vCPUs (AMD EPYC).", "r²SCAN+rVV10 single point with independent-particle optics (18 atoms, 42 k-points, 1 k-point for the optics, 38 empty bands): 28 s on 16 vCPUs (Intel Xeon).", "Together these used 44 vCPU-minutes."]}}